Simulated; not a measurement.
{"formula": "Ba3Hf2O7", "space_group": "I4/mmm", "property": "Seebeck coefficient against doping and temperature", "of": {"carriers": "electrons"}, "method": {"name": "Boltzmann equation at a constant relaxation time, on HSE06's bands with spin–orbit coupling, as our own script fitted them to its levels and r²SCAN's", "program": "The DFT code and BoltzTraP2 26.3.1", "known_error": "In our only tests with gaps over 1 eV in r²SCAN, on three oxides and TiCoSb, whose gaps reach 2.2 eV, it fell short of all 14 measured coefficients, typically by a third. Our checks add no k-points between the lines that a note describes, so a value can occasionally be off by several times what they show, above all where many bands cross near an edge, as in a supercell."}, "notes": ["Each mass is that of one parabolic band with as many electrons and the same conductivity or Seebeck coefficient.", "The values without an axis are for grains of all orientations side by side.", "While one sign of carrier conducts, the coefficient depends on how the relaxation time changes with energy, and not on its length. The second set of values has scattering in proportion to the density of states, which in doped crystals missed measurements by more, nearly always falling short, and sometimes had the wrong sign.", "Doping only moves the Fermi level in the static crystal's bands, which is crude at 10²¹ per cm³. Phonon drag and polarons are left out, and whether the crystal can be so doped or so heated isn't calculated.", "The remaining notes are on the crystal's structure and ground state.", "The gap in r²SCAN is typically 20 to 30% too narrow, by our tests."], "structure": {"cell": {"a": 4.174, "c": 21.815}, "sites": [["Ba", "2a", 0, 0, 0], ["Ba", "4e", 0, 0, 0.1861], ["Hf", "4e", 0, 0, 0.4032], ["O", "2b", 0, 0, 0.5], ["O", "4e", 0, 0, 0.3078], ["O", "8g", 0, 0.5, 0.0958]], "relaxed_in": "r²SCAN", "starting_structure": "a calculated one from the Materials Project"}, "values": {"net_doping_per_cm3": [1e+18, 1e+19, 1e+20, 1e+21], "seebeck_coefficient_microvolt_per_K": {"300 K": [-497, -302, -142, -55], "600 K": [-630, -433, -250, -97], "900 K": [-696, -498, -305, -128]}, "seebeck_coefficient_with_scattering_by_density_of_states_microvolt_per_K": {"300 K": [-431, -235, -58, -51], "600 K": [-544, -347, -169, -83], "900 K": [-624, -427, -241, -104]}, "seebeck_coefficient_by_axis_microvolt_per_K": {"a": {"300 K": [-490, -295, -133, -58], "600 K": [-624, -428, -245, -100], "900 K": [-695, -497, -305, -131]}, "c": {"300 K": [-644, -451, -251, -39], "600 K": [-685, -486, -282, -78], "900 K": [-708, -510, -309, -111]}}, "conductivity_over_relaxation_time_1e18_per_ohm_m_s": {"300 K": [0.042, 0.41, 3.4, 28], "600 K": [0.032, 0.32, 3.0, 28], "900 K": [0.03, 0.3, 2.9, 29]}, "conductivity_over_relaxation_time_by_axis_1e18_per_ohm_m_s": {"a": {"300 K": [0.061, 0.59, 4.6, 37], "600 K": [0.043, 0.43, 4.0, 38], "900 K": [0.04, 0.39, 3.9, 38]}, "c": {"300 K": [0.0052, 0.054, 0.83, 11], "600 K": [0.0093, 0.094, 1.0, 10], "900 K": [0.01, 0.1, 1.0, 9.8]}}, "fermi_level_above_the_conduction_band_bottom_eV": {"300 K": [-0.08, -0.02, 0.06, 0.22], "600 K": [-0.24, -0.12, 0.01, 0.22], "900 K": [-0.42, -0.24, -0.05, 0.21]}, "conductivity_mass_in_electron_masses": {"300 K": [0.67, 0.68, 0.84, 1.0], "600 K": [0.88, 0.89, 0.94, 0.99], "900 K": [0.95, 0.95, 0.97, 0.98]}, "seebeck_mass_in_electron_masses": {"300 K": [1.0, 1.0, 1.2, 1.9], "600 K": [1.4, 1.5, 1.6, 1.7], "900 K": [1.6, 1.6, 1.6, 1.6]}, "highest_power_factor_over_relaxation_time_1e10_W_per_m_K2_s": {"300 K": 11, "600 K": 29, "900 K": 48}, "doping_at_that_power_factor_per_cm3": {"300 K": 6e+20, "600 K": 6e+20, "900 K": 8e+20}, "seebeck_coefficient_at_that_power_factor_microvolt_per_K": {"300 K": -84, "600 K": -128, "900 K": -149}, "with_a_coefficient_of_at_least_100_microvolt_per_K": {"highest_power_factor_over_relaxation_time_1e10_W_per_m_K2_s": {"300 K": 9.9}, "doping_at_that_power_factor_per_cm3": {"300 K": 4e+20}, "seebeck_coefficient_at_that_power_factor_microvolt_per_K": {"300 K": -100}}, "gap_of_these_bands_eV": 5.17}, "ground_state": {"method": "r²SCAN", "program": "dft", "energy_above_hull_meV_per_atom": 0, "magnetic_order": "none"}, "notes_on_the_results": {"notes": ["The bands are r²SCAN's, corrected by a fit to HSE06's own levels at 36 k-points. Near the edges the fit misses a point that is left out of it by about 4 meV, on average.", "The bands have a gap of 5.17 eV, against a gap of 4.16 eV in r²SCAN with spin–orbit coupling.", "Within 0.3 eV of their bottom, the conduction bands have minima at Γ (one valley), at the zone-boundary point k = (0, 0, 1) (one valley, 0.08 eV higher) and at the zone-boundary point k = (0, 0, 1) (one valley, 0.23 eV higher). Here k is in the reciprocal axes of the conventional cell. Valleys with a barrier of under 15 meV between them count as one. Where two bands cross, the interpolation can make the crossing look like a valley.", "The sums count the calculated bands' states within 1.2 eV of the band edges, with BoltzTraP2's limit on the Fermi function's argument (fd._FD_XMAX) set to 60. For the second set, our script finds the mean squared velocity at each energy in bins of 0.005 meV, on up to eight randomly shifted k-meshes.", "BoltzTraP2 interpolated the bands from 400 k-points that symmetry leaves distinct, and misses further points near the edges by about 1 meV. The crystal's lattice planes lie up to 10.9 Å apart, so each k-point near a band edge was put on a line of 12 across the zone, at right angles to those planes. As a check, the sums were repeated with lines of half as many, and with a Fourier series that is smoother from one line to the next, each time with other random shifts. That changes the given tables of Seebeck coefficients and conductivities by 1% or less, with a coefficient's size taken as at least 86 μV/K and at most 500.", "The highest power factor is sought among the dopings of 10¹⁷ to 10²¹ per cm³ that give the coefficient the carriers' own sign, and leave the Fermi level within 0.5 eV of the gap. At 300 K its coefficient is under 100 μV/K in size, so the carriers' own conduction of heat would leave a poor thermoelectric."]}, "run_times": {"this_property": ["r²SCAN+SOC single point with band energies, 9 runs (12 atoms, 64 k-points): from 9 s (bands at 6 k-points) to 27 s (bands at 57 k-points) on 16 vCPUs, summing to 2.9 min.", "Gaussian-process model of a hybrid's correction to the bands, 3 runs: 2 s each on 4 vCPUs (AMD EPYC), summing to 6 s.", "HSE06+SOC single point with band energies, 2 runs (12 atoms, 25 k-points, light settings): 72 s (bands at 12 k-points) and 1.8 min (bands at 18 k-points) on 16 vCPUs (AMD EPYC).", "BoltzTraP2, band interpolation and Boltzmann transport, 3 runs (12 atoms, 16 bands): from 20 s to 29 s (both of those: 400 irreducible k-points) on 4 vCPUs (AMD EPYC), summing to 71 s.", "BoltzTraP2, band interpolation and search for valleys (12 atoms, 16 bands, 171 irreducible k-points): 3 s on 4 vCPUs (AMD EPYC).", "Together these used 99 vCPU-minutes."]}}